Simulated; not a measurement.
{"formula": "Ca2RuO4", "space_group": "P2_1/c", "property": "vacancy", "of": {"defect": "Ru vacancy", "charge": 0}, "method": {"name": "r²SCAN supercell, relaxed in a fixed cell", "program": "dft", "known_error": "In 25 pure metals the vacancy's energy was 0.3 eV from the measured one on average and up to 1.1 eV off; no alloy or metallic compound was checked, and of magnetic compounds only two oxides, whose O vacancies were 0.3 and 0.9 eV too high."}, "notes": ["It is in a ferromagnetic supercell of 112 atoms that repeats every 8.5 Å.", "In the compound the chemical potential of Ru is at most its element's, and wherever it is lower, the vacancy costs less by as much.", "The remaining notes are on the crystal's structure and ground state.", "Without a U, r²SCAN can turn an insulating oxide or halide with moments into a metal.", "r²SCAN can give a metal moments that are too large, or that the real one lacks, and can choose the wrong order."], "caution": "The crystal's structure or ground state is in some doubt; see the notes after the results.", "values": {"formation_energy_with_its_atom_put_in_its_element_eV": 1.87, "the_same_with_no_atom_moved_eV": 5.81, "element_as": "hcp Ru (space group P6_3/mmc)", "change_of_net_moment_muB": 2.0}, "structure": {"cell": {"a": 6.587, "b": 5.392, "c": 5.359, "beta": 112.57}, "sites": [["Ca", "4e", 0.3018, 0.0145, 0.6794], ["Ru", "2a", 0, 0, 0], ["O", "4e", 0.04, 0.6962, 0.8229], ["O", "4e", 0.3313, 0.0541, 0.1442]], "relaxed_in": "r²SCAN", "starting_structure": "a calculated one from the Materials Project"}, "ground_state": {"method": "r²SCAN", "program": "dft", "energy_above_hull_meV_per_atom": 24, "magnetic_order": "ferromagnetic"}, "notes_on_the_results": {"notes": ["A magnetic order or a slight distortion makes its Ru atoms unlike, and this is the cheapest that was calculated.", "Relaxing moves the nearest atoms: 6 O by 0.02 to 0.26 Å outwards. The distances that shorten by 0.4 Å or more, to under 3.6 Å, are 4 Ca–Ca from 3.69 to 3.27 Å, 4 Ca–Ca from 3.91 to 3.37 Å, 2 Ca–O from 2.96 to 2.40 Å, 2 Ca–O from 3.08 to 2.58 Å and 2 Ca–O from 3.18 to 2.69 Å.", "A learned potential (PET-OMat) gave DFT its first guesses, and found no other low minimum by pushing the atoms around this vacancy. From the undistorted crystal, DFT reached the same energy. Also relaxed: another Ru, 0.06 eV higher (its largest move is Ca's 0.44 Å and its shortest new contact is Ca–O at 2.36 Å).", "The remaining notes are on the crystal's structure and ground state.", "The crystal's relaxation began in space group Cmce with 14 atoms in the primitive cell, and didn't keep that symmetry.", "The gap depends on the magnetic order: on the k-points of the final runs in r²SCAN, an order with opposed spins at +6.4 meV per Ru has a gap of about 0.6 eV, where the given order has none.", "The ground state leaves out spin–orbit coupling, which is strong on Ru, and can change or remove the moments, and with them the order and any gap."]}, "run_times": {"this_property": ["Choice of a supercell: 2 s on 16 vCPUs (AMD EPYC).", "The learned potential PET-OMat, relaxations of a supercell with a vacancy (111 atoms, 2 defect positions): 3.6 min on 16 vCPUs (AMD EPYC).", "r²SCAN relaxation in a fixed cell, 5 runs (12 k-points, spin-polarised): from 3.3 min (111 atoms, 6 steps) to 6.1 min (111 atoms, 9 steps) on 16 vCPUs (AMD EPYC), summing to 22 min.", "r²SCAN single point (56 atoms, 210 k-points, spin-polarised): 16 s on one H100 GPU.", "r²SCAN single point (56 atoms, 24 k-points, spin-polarised): 85 s on 4 vCPUs (AMD EPYC 9R45).", "r²SCAN single point, 4 runs (111 atoms, spin-polarised): from 2.0 min (12 k-points) to 20 min (105 k-points) on 16 vCPUs, summing to 35 min.", "Together these used 16 vCPU-hours and 16 s of an H100.", "Its runs, timed or not, include those on the perfect crystal, but not any shared ones behind its element's energy."]}}